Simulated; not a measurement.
{"formula": "MgZnSe2", "space_group": "I-42d", "property": "dielectric response", "method": {"name": "r²SCAN perturbation theory for the field, and r²SCAN+rVV10 finite displacements for the vibrations, at 0 K", "program": "dft", "known_error": "In our tests against measurements, in r²SCAN, electronic permittivities of main-group and closed-shell compounds were typically 4% too high (65 crystals), and static ones under 20 were 4% off (85, mostly measured at room temperature)."}, "notes": ["The indices and the reflectance, at normal incidence, hold well below the gap and above the vibrations, and the polarisability is by Clausius and Mossotti's relation. A single permittivity is a mean over directions, and the single index and the reflectance follow from the mean electronic permittivity. The principal indices are listed lowest first, and the birefringence is their spread.", "Tensors have x along a and y in the plane of a and b, and a Born tensor is that of the atom at its site's listed position, with a row for each direction of the field.", "The listed frequencies are harmonic, at Γ and transverse, with each degenerate set given once. Stability away from Γ wasn't calculated.", "The static permittivity is for a cell that keeps its shape, so it leaves out any part from a piezoelectric strain.", "The remaining notes are on the crystal's structure and ground state.", "The gap in r²SCAN+rVV10 is typically 20 to 30% too narrow, by our tests."], "values": {"static_permittivity": 7.86, "electronic_permittivity": 5.17, "ionic_permittivity": 2.7, "refractive_index": 2.27, "principal_refractive_indices": [2.267, 2.267, 2.286], "birefringence": 0.019, "reflectance_below_the_gap": 0.151, "electronic_polarisability_Å3_per_formula_unit": 13.4, "static_permittivity_tensor": [[7.82, 0, 0], [0, 7.82, 0], [0, 0, 7.94]], "electronic_permittivity_tensor": [[5.14, 0, 0], [0, 5.14, 0], [0, 0, 5.22]], "born_charges_e": [{"site": "Mg", "mean": 1.91, "tensor": [[1.98, 0.14, 0], [-0.14, 1.98, 0], [0, 0, 1.79]]}, {"site": "Zn", "mean": 2.02, "tensor": [[1.96, -0.14, 0], [0.14, 1.96, 0], [0, 0, 2.14]]}, {"site": "Se", "mean": -1.97, "tensor": [[-1.97, 0, 0], [0, -1.97, 0.16], [0, 0.12, -1.96]]}], "infrared_active_frequencies_cm-1": [74, 91, 99, 193, 205, 210, 279, 285, 288], "permittivity_that_each_adds": [0.0, 0.06, 0.04, 0.48, 0.38, 0.47, 0.38, 0.02, 0.88], "other_optical_frequencies_cm-1": [93, 169, 173, 187, 209, 300], "highest_polar_longitudinal_frequency_cm-1": 329}, "structure": {"cell": {"a": 5.8, "c": 11.514}, "sites": [["Mg", "4a", 0, 0, 0], ["Zn", "4b", 0, 0, 0.5], ["Se", "8d", 0.2657, 0.25, 0.125]], "relaxed_in": "r²SCAN+rVV10", "starting_structure": "a calculated one from the Alexandria database"}, "ground_state": {"method": "r²SCAN+rVV10", "program": "dft", "energy_above_hull_meV_per_atom": 25, "magnetic_order": "none"}, "notes_on_the_results": {"notes": ["Of the 2.70 that the ions add to the mean permittivity, 0.88 comes from the vibration at 288 cm⁻¹ (kinetic energy 82% Mg and 18% Se), 0.48 from that at 193 cm⁻¹ (70% Zn and 28% Se) and 0.47 from that at 210 cm⁻¹ (58% Se and 42% Zn). The polar vibrations' mean frequency, weighted by what each adds and taken over inverse squares, is 232 cm⁻¹. That leaves out those under 193 cm⁻¹, which together add only 0.10.", "The lowest optical vibration's kinetic energy is 51% Se and 40% Zn, and the highest one's 86% Mg and 11% Se."]}, "run_times": {"this_property": ["r²SCAN+rVV10 finite-difference Γ-point phonons with their ground state (8 atoms, 75 k-points): 30 s on 16 vCPUs (AMD EPYC).", "r²SCAN DFPT permittivity and Born charges with their ground state (8 atoms, 75 k-points, 75-point k-mesh for the density and further k-points of its own for the field's response): 34 s on 4 vCPUs (AMD EPYC).", "Together these used 10 vCPU-minutes."]}}